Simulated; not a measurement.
{"formula": "Zr2ON2", "space_group": "P1", "property": "point defect", "of": {"defect": "Co on Zr's site", "site": ["Zr", "1a", 0.529, 0.2729, 0.3287]}, "method": {"name": "HSE06 supercell at one k-point, with the atoms held where r²SCAN left them after a search in PBEsol, and corrected for its size", "program": "VASP 6.6.1, with our DFT code for the band gap and the permittivities, and pydefect 0.10.1 for the correction", "known_error": "Twelve levels of V to Ni in five semiconductors, none an oxide or halide, lay 0.2 eV too near the valence band on average and up to 0.75."}, "notes": ["Charges from +3 to −3 were calculated, in a supercell of 80 atoms whose images lie 10.1 Å apart. There, at one mean-value k-point, away from Γ, VASP relaxed 39 defect structures with PBEsol, and then, with r²SCAN, the best at each charge that the defect held. A relaxation stops, often at its first step in the second functional, once it is predicted to gain under 4 meV more in the first or 8 meV in the second, and that gain is counted. One that runs out of steps may have up to 50 meV left. The size correction (after Kumagai and Oba) uses a static permittivity of 26 to 30 by axis. Of three sites it is on the one that is lowest at a charge of −1, by 0.45 and 0.56 eV in PBEsol. Its other charges were started only there, and on another site its levels may differ. Of the 16 sites that Zr has, only three were calculated.", "Where Co has a partly filled d or f shell, its levels are less sure, since its structures and spins come from semilocal functionals, and a hybrid too can misplace such a shell.", "Only the nearest neighbours are listed, so longer bonds may be left out.", "The remaining notes are on the crystal's structure and ground state.", "The gap in r²SCAN is typically 20 to 30% too narrow, by our tests."], "caution": "Some of these results are doubtful; see the notes after them.", "values": {"host_band_gap_eV": 2.65, "stable_charges": [1, 0, -1, -2], "transition_levels": [{"charges": "+1/0", "above_valence_band_eV": 0.41, "below_conduction_band_eV": 2.24}, {"charges": "0/-1", "above_valence_band_eV": 0.5, "below_conduction_band_eV": 2.15}, {"charges": "-1/-2", "above_valence_band_eV": 1.09, "below_conduction_band_eV": 1.56}]}, "structure": {"cell": {"a": 8.784, "b": 8.788, "c": 8.79, "alpha": 109.63, "beta": 109.41, "gamma": 109.35}, "sites": [["Zr", "1a", 0, 0, 0], ["Zr", "1a", 0.0012, 0.4944, 0.5106], ["Zr", "1a", 0.0302, 0.2719, 0.8198], ["Zr", "1a", 0.21, 0.2385, 0.5383], ["Zr", "1a", 0.2387, 0.0142, 0.7858], ["Zr", "1a", 0.2442, 0.5279, 0.2992], ["Zr", "1a", 0.2882, 0.8159, 0.0389], ["Zr", "1a", 0.4627, 0.7696, 0.749], ["Zr", "1a", 0.4892, 0.0564, 0.5672], ["Zr", "1a", 0.5119, 0.5708, 0.0764], ["Zr", "1a", 0.529, 0.2729, 0.3287], ["Zr", "1a", 0.7157, 0.7443, 0.5426], ["Zr", "1a", 0.7391, 0.5291, 0.7797], ["Zr", "1a", 0.7413, 0.0186, 0.2923], ["Zr", "1a", 0.7876, 0.3154, 0.0439], ["Zr", "1a", 0.9616, 0.7697, 0.2564], ["O", "1a", 0.0242, 0.7512, 0.0315], ["O", "1a", 0.2342, 0.5567, 0.0456], ["O", "1a", 0.2908, 0.3005, 0.824], ["O", "1a", 0.4725, 0.4809, 0.2714], ["O", "1a", 0.5227, 0.0641, 0.8366], ["O", "1a", 0.7342, 0.2477, 0.2363], ["O", "1a", 0.7813, 0.2852, 0.7797], ["O", "1a", 0.9894, 0.0372, 0.2551], ["N", "1a", 0.0071, 0.2542, 0.0601], ["N", "1a", 0.0186, 0.5684, 0.2999], ["N", "1a", 0.2052, 0.7559, 0.7557], ["N", "1a", 0.2159, 0.9833, 0.5178], ["N", "1a", 0.2618, 0.49, 0.5256], ["N", "1a", 0.2816, 0.0721, 0.0606], ["N", "1a", 0.4769, 0.3012, 0.5524], ["N", "1a", 0.4851, 0.7976, 0.5154], ["N", "1a", 0.5129, 0.0191, 0.324], ["N", "1a", 0.5205, 0.7866, 0.0185], ["N", "1a", 0.7003, 0.5104, 0.012], ["N", "1a", 0.72, 0.7672, 0.8053], ["N", "1a", 0.7611, 0.7989, 0.3323], ["N", "1a", 0.7878, 0.5335, 0.556], ["N", "1a", 0.974, 0.2637, 0.5613], ["N", "1a", 0.9777, 0.9957, 0.742]], "relaxed_in": "r²SCAN", "starting_structure": "a calculated one from the Materials Project"}, "ground_state": {"method": "r²SCAN", "program": "our DFT code", "energy_above_hull_meV_per_atom": 0, "magnetic_order": "none"}, "notes_on_the_results": {"notes": ["VASP then ran HSE06 on six of the defect's structures and on the perfect cell, with the atoms held. Those are the states that were stable in r²SCAN or might become so, with any other spin that lay lowest in PBEsol but that neither of the two could hold, and the hybrid hasn't tested any other charge. The valence-band top is the perfect cell's highest level, moved by r²SCAN's step from its k-point to the true top, and the gap of 2.6 eV is HSE06's by our DFT code.", "As the Fermi level rises through the gap, the defect's charge goes from +1 to 0, then −1, then −2. (+1/0) lies 0.41 eV above the valence-band top and 2.24 eV below the conduction-band bottom. (0/−1) lies 0.50 eV above the valence-band top and 2.15 eV below the conduction-band bottom. (−1/−2) lies 1.09 eV above the valence-band top and 1.56 eV below the conduction-band bottom.", "Counting from the valence-band top, the study from r²SCAN's energies, in the same gap, has (+2/+1) at 0.40 eV; (+1/0) at 0.80 eV; (0/−1) at 0.98 eV; (−1/−2) at 1.50 eV; (−2/−3) at 2.42 eV.", "At a charge of −1, with four unpaired electrons and 79% of the atoms' spin on one Co, it has 4 N at 1.89 to 2.20 Å, where Zr had 4 N at 2.12 to 2.20 Å and 2 O at 2.21 to 2.25 Å (of which 2 O are now 2.41 to 2.89 Å away), and lies 0.3 Å off the site. At a charge of −2, with three unpaired electrons and 92% of the atoms' spin on one Co, it has 4 N at 2.08 to 2.31 Å and 1 O at 2.36 Å, where Zr had 4 N at 2.12 to 2.20 Å and 2 O at 2.21 to 2.25 Å (of which 1 O is now 2.75 Å away), and lies 0.3 Å off the site. At a charge of 0, with one unpaired electron and 72% of the atoms' spin on one Co, it has 4 N at 1.86 to 2.00 Å, where Zr had 4 N at 2.12 to 2.20 Å and 2 O at 2.21 to 2.25 Å (of which 2 O are now 2.45 to 2.81 Å away), and lies 0.3 Å off the site. At a charge of +1, with two unpaired electrons and 77% of the atoms' spin on one Co, it has 4 N at 1.74 to 2.03 Å and 1 O at 2.40 Å, where Zr had 4 N at 2.12 to 2.20 Å and 2 O at 2.21 to 2.25 Å (of which 1 O is now 2.86 Å away), and lies 0.3 Å off the site.", "At a charge of +2, HSE06 leaves a force of 1.1 eV/Å, net of any in the perfect cell, on an atom of a localised state that misses being stable by 0.01 eV, so that state might gain up to some tenths of an eV by relaxing.", "In r²SCAN another spin lay about as low at a charge of 0. The hybrid may not have been run with that spin, so such a charge may be more stable than it seems here.", "The charge 0 is stable by only 0.05 eV, which is within this method's error, so it may not be stable at all. HSE06 often makes so wide a gap too narrow, by a few tenths of an eV or, in the widest, by over 2 eV, so levels may lie further from one edge or both than is given, and one just inside the true gap may be missed.", "Another form of this crystal is 2 meV per atom lower, so this one may be unstable to a distortion that this supercell can't hold."]}, "run_times": {"this_property": ["Our DFT code, r²SCAN single point (40 atoms, 3×3×3 k-mesh): 23 s on 16 vCPUs (Intel Xeon).", "Our DFT code, HSE06 single point with band energies (40 atoms, 3×3×3 k-mesh, bands at 2 k-points): 7.7 min on 32 vCPUs (Intel Xeon).", "Our DFT code, r²SCAN single point with band energies (40 atoms, 48 k-points, bands at 4 k-points): 19 s on 16 vCPUs (Intel Xeon).", "Our DFT code, r²SCAN DFPT Γ-point phonons, permittivity and Born charges with their ground state (40 atoms, 3×3×3 k-mesh, further k-points of its own for the field's response): 8.4 min on 16 vCPUs (Intel Xeon).", "pydefect, finite-size charge corrections, 48 runs: 2 to 3 s each on 4 vCPUs, summing to 1.9 min.", "Its runs, timed or not, include those on the perfect crystal, and the semilocal search for the defect's structures."]}}